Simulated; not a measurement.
{"formula": "LiAgMgBr4", "space_group": "Imma", "property": "relaxed structure and formation energy", "method": {"name": "r²SCAN+rVV10", "program": "dft"}, "notes": ["A learned potential took the relaxation's first steps, and DFT finished it. No distortion of lower symmetry was looked for, except any that an order of spins or orbitals brings, so the crystal may be unstable against one.", "The hull is built from a list of measured and predicted phases of these elements, in the same method. Most of those were relaxed by a learned potential and then loosely by DFT, which in a few left the potential's cell as it was.", "In our tests the cohesive energies of 22 transition metals missed by 0.4 eV per atom on average, and a compound carries its elements' errors in proportion.", "A label such as Br1 counts that element's sites, in the structure's order.", "The formation energy is relative to bcc Li, fcc Ag, hcp Mg and solid Br₂.", "Our list of phases has no other structure of this formula, so none was compared.", "r²SCAN+rVV10 puts Cu's and Ag's filled d levels too high, so such a compound's gap is typically 1 to 2 eV too narrow, and can close."], "structure": {"cell": {"a": 7.841, "b": 8.046, "c": 11.356}, "sites": [["Li", "4c", 0.25, 0.25, 0.25], ["Ag", "4e", 0, 0.25, 0.6462], ["Mg", "4a", 0, 0, 0], ["Br", "8h", 0, 0.0252, 0.2312], ["Br", "8i", 0.2324, 0.25, 0.0036]], "relaxed_in": "r²SCAN+rVV10", "before_relaxation": {"source": "a calculated one from the Alexandria database", "space_group": "Imma", "cell": {"a": 8.036, "b": 8.113, "c": 11.548}, "sites": [["Li", "4c", 0.25, 0.25, 0.25], ["Ag", "4e", 0, 0.25, 0.6432], ["Mg", "4a", 0, 0, 0], ["Br", "8h", 0, 0.0251, 0.2303], ["Br", "8i", 0.2296, 0.25, 0.0034]]}}, "values": {"formation_energy_eV_per_atom": -1.325, "energy_above_hull_meV_per_atom": 29, "cohesive_energy_eV_per_atom": 3.12, "band_gap_eV": 3.37, "gap_is_direct": true, "least_direct_gap_eV": 3.37, "density_g_per_cm3": 4.25, "volume_Å3_per_atom": 25.59, "magnetic_order": "none", "dimensions_of_bonding": 3, "is_polar": false, "nearest_neighbours_Å": {"Ag–Br": 2.62, "Mg–Br": 2.63, "Li–Br": 2.68}, "neighbours": {"Li": "6 Br (4 at 2.68 and 2 at 2.80 Å) [LiBr₆ octahedron, angles 83 to 97°]", "Ag": "4 Br (2 at 2.62 and 2 at 2.70 Å) [AgBr₄ tetrahedron, angles 102 to 116°]", "Mg": "6 Br (2 at 2.63 and 4 at 2.71 Å) [MgBr₆ octahedron, angles 84 to 96°]", "Br1": "1 Ag at 2.62 Å, 1 Mg at 2.63 Å and 2 Li at 2.68 Å", "Br2": "1 Ag at 2.70 Å, 2 Mg at 2.71 Å and 1 Li at 2.80 Å"}, "shortest_distances_of_other_pairs_Å": {"Li–Li": 3.92, "Li–Mg": 3.99}, "lowest_mixture_of_other_formulas": [{"formula": "Li2MgBr4", "space_group": "Cmmm", "share_of_atoms": 0.5, "formation_energy_eV_per_atom": -1.727, "structure_is_from": "the Materials Project"}, {"formula": "AgBr", "space_group": "Fm-3m", "share_of_atoms": 0.286, "formation_energy_eV_per_atom": -0.436, "structure_is_from": "the Materials Project"}, {"formula": "MgBr2", "space_group": "P-3m1", "share_of_atoms": 0.214, "formation_energy_eV_per_atom": -1.71, "structure_is_from": "the Materials Project"}], "energy_above_that_mixture_meV_per_atom": 29}, "notes_on_the_results": {"notes": ["Through its 6 Br, Li shares edges with 2 Li and 4 Mg, and corners with 6 Ag. Through its 4 Br, Ag shares corners with 6 Li and 6 Mg. Through its 6 Br, Mg shares edges with 4 Li and 2 Mg, and corners with 6 Ag.", "No moments survive from a start with parallel spins.", "The band gap is direct, at Γ."], "on_the_method": {"known_error": "On compounds with a large volume per atom in our tests, it missed measured formation enthalpies by 0.06 eV per atom and volumes by 1.7% on average. Its competing phases and elements may have used any of our builds. Put on one zero, their energies agreed within 0.13 meV per atom in nine of ten, but about one magnetic run in fifty ended in another state."}}, "run_times": {"relaxation_and_ground_state": ["The learned potential PET-MAD, first guess at the structure, which DFT may not use (14 atoms): 18 s on 4 vCPUs (AMD EPYC).", "r²SCAN+rVV10 single point, 2 runs (14 atoms): 25 s (3×3×3 k-mesh, spin-polarised) and 28 s (5×5×5 k-mesh) on 4 vCPUs (Intel Xeon).", "r²SCAN+rVV10 relaxation (14 atoms, 3×3×3 k-mesh, 5 steps): 8 s on 16 vCPUs (Intel Xeon).", "r²SCAN+rVV10 single point with band energies (14 atoms, 3×3×3 k-mesh, bands at 45 k-points): 8 s on 16 vCPUs (Intel Xeon).", "r²SCAN+rVV10 single point with band energies, 3 runs (14 atoms, 3×3×3 k-mesh): from 10 s (bands at 11 k-points) to 11 s (bands at 10 k-points) on 4 vCPUs (Intel Xeon), summing to 31 s.", "Together these used 11 vCPU-minutes."]}}